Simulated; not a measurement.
{"material": "Sc on 6H-SiC(000-1)", "family": "contacts to silicon carbide", "design": {"semiconductor": "6H-SiC", "face": "(000-1)", "contact": "Sc"}, "name": "Sc on 6H-SiC(000-1)", "semiconductor": "6H-SiC", "semiconductor_face": "(000-1)", "contact": "Sc", "contact_structure": "hcp", "contact_space_group": "P6_3/mmc", "spin": "none, so any magnetic order is left out", "terminating_element": null, "segregated_element": null, "method": "Periodic cells of alternating semiconductor and contact, each with two interfaces and its own orientation of the contact, which takes the strain. The learned potential PET-MAD chose each cell's endings and arrangement. Our DFT code then relaxed all but the semiconductor's middle in r²SCAN (PAW, 480 eV). A barrier joins r²SCAN's Fermi level to the bulk's HSE06 band edges through the electrostatic potential in that middle, with spin–orbit coupling in the valence edge. It is the named face's, and the interface energy is the mean of that face's and the opposite one's. The interface energy is against the bulk semiconductor and the strained contact, whose strain energy is the learned potential's, at the chemical potentials given, which are in the middle of any range that is left free, and against the pure element for any added atoms. That with no reservoir has each cell at the potentials that favour it least, of those that the two crystals allow. A relaxation has settled once its forces are under 0.12 eV/Å and the next step promises under 0.03 eV, or once they are under 0.35 eV/Å and two steps have gained under 0.03 eV.", "check_against_measurements": {"summary": "This method failed its comparison with measurements on such contacts. Against 8 published barriers of cleanly laid or reacted contacts on bare 6H-SiC, it was 0.39 eV off (root mean square), and 0.18 eV too high on average. Seven more, on oxygen-covered 3C-SiC, were 0.71 eV too low. Over all 15, the difference between two contacts was 0.51 eV off, which is worse than the 0.41 eV of predicting none, and had the right sign in only 12 of 23 pairs that differ by 0.2 eV or more. Most compounds, and interface energies, are unchecked. The calculated gaps are 0.11 to 0.14 eV under the measured ones in Hara's thesis (Kyoto University). So these values are this method's, and aren't known to be a real contact's.", "properties": {}}, "notes": ["on this polar face the barrier is rough, as the potential's slope in the semiconductor's middle is followed in a straight line to the face", "every interface is clean and at 0 K; the search lets the outer 3 to 4 Å of each crystal mix, which for a reactive metal can take up most or all of the contact, as that may be only 11 Å thick", "the search is short and can miss the lowest arrangement, and the barriers have no image lowering or band bending", "the k-mesh is shifted to leave out the zone's centre, so states at a band's very edge aren't sampled; a negative barrier means that the Fermi level lies in the band, and its size is rough", "VASP supplied the band edges' small steps from the k-mesh to the true extrema, and the spin–orbit shift", "the search could add or remove outer atoms, so the element that meets the contact needn't be the one that usually ends this face"], "caution": "Some of these results are doubtful; see the notes after them.", "electron_barrier_eV": 0.8, "hole_barrier_eV": 2.1, "hse06_band_gap_eV": 2.91, "interface_energy_J_per_m2": -0.89, "interface_energy_with_no_reservoir_J_per_m2": -0.81, "values_are": "means over the cells", "cells_without_a_result": 0, "barrier_standard_error_eV": 0.27, "barrier_standard_error_is": "from the 0.27 eV by which such a contact's cells usually scatter", "chemical_potentials_against_the_elements_eV": {"Si": -0.36, "C": -0.36, "Sc": 0.0}, "cells": [{"contact_face": "(0001)", "contact_strains_percent": [6.7, 6.7], "area_angstrom2": 32.8, "formula": "C35Sc21Si34", "electron_barrier_eV": 0.8, "hole_barrier_eV": 2.1, "interface_energy_J_per_m2": -0.89, "rough_electron_barrier_at_the_opposite_face_eV": 0.72, "depth_of_the_deepest_atom_whose_bonding_differs_from_the_bulks_angstrom": 5.1, "k_mesh": [6, 6, 1], "largest_force_eV_per_angstrom": 0.084, "relaxation_settled": true, "thickest_mixed_layer_angstrom": 3.4, "contact_atoms": 21, "contact_atoms_over_3.6_angstrom_from_the_semiconductors": 6, "structure_from_the_learned_potential": {"lattice_angstrom": [[6.153, 0.0, 0.0], [3.077, 5.329, 0.0], [-1.611, 0.053, 38.227]], "species": ["Si", "Sc", "Sc", "Sc", "C", "C", "Sc", "Sc", "Sc", "C", "Si", "Si", "Si", "C", "C", "C", "Si", "Si", "Si", "Si", "Si", "C", "C", "C", "C", "Si", "Si", "Si", "Si", "C", "C", "C", "C", "Si", "Si", "Si", "Si", "C", "C", "C", "C", "Si", "Si", "Si", "Si", "C", "C", "C", "C", "Si", "Si", "Si", "Si", "C", "C", "C", "C", "Si", "Si", "Si", "Si", "C", "C", "C", "C", "Si", "Si", "Si", "Si", "C", "C", "C", "C", "Sc", "Sc", "Sc", "C", "Si", "Sc", "Sc", "Sc", "Sc", "Sc", "Sc", "Sc", "Sc", "Sc", "Sc", "Sc", "Sc"], "cartesian_positions_angstrom": [[4.674, 1.727, -13.711], [3.42, 3.935, -12.912], [1.055, 1.744, -12.889], [6.499, 4.839, -12.924], [4.723, 5.255, -11.57], [7.743, 3.55, -11.509], [2.698, 1.705, -10.412], [8.956, 5.238, -10.298], [5.81, 3.677, -10.204], [3.071, 0.318, -8.563], [4.696, 1.316, -8.196], [1.356, 1.275, -8.167], [3.093, 3.734, -7.977], [6.114, 0.225, -7.421], [7.678, 2.94, -7.249], [4.657, 2.966, -7.252], [6.181, 4.192, -7.342], [-0.009, 0.059, -5.439], [1.568, 2.686, -5.349], [6.155, 5.252, -5.291], [4.602, 2.697, -5.35], [4.601, 0.901, -4.769], [6.16, 3.489, -4.652], [1.547, 0.892, -4.774], [3.081, 3.603, -4.745], [4.615, 0.888, -2.831], [6.153, 3.553, -2.831], [1.538, 0.888, -2.831], [3.077, 3.553, -2.831], [3.077, 1.776, -2.204], [4.615, 4.441, -2.204], [6.153, 1.776, -2.204], [7.692, 4.441, -2.204], [3.077, 1.776, -0.317], [4.615, 4.441, -0.317], [6.153, 1.776, -0.317], [7.692, 4.441, -0.317], [0.0, 0.0, 0.307], [1.538, 2.664, 0.307], [6.153, 5.329, 0.307], [4.615, 2.664, 0.307], [0.0, 0.0, 2.2], [1.538, 2.664, 2.2], [6.153, 5.329, 2.2], [4.615, 2.664, 2.2], [3.077, 1.776, 2.831], [4.615, 4.441, 2.831], [6.153, 1.776, 2.831], [7.692, 4.441, 2.831], [3.077, 1.774, 4.712], [4.616, 4.438, 4.718], [6.154, 1.776, 4.718], [7.69, 4.438, 4.718], [4.612, 0.888, 5.346], [6.153, 3.55, 5.36], [1.542, 0.887, 5.346], [3.076, 3.546, 5.346], [1.542, 0.886, 7.222], [4.611, 0.888, 7.222], [3.075, 3.545, 7.222], [6.153, 3.549, 7.244], [-0.0, -0.004, 7.811], [4.612, 2.663, 7.872], [6.155, 5.326, 7.872], [1.538, 2.658, 7.872], [6.153, -0.003, 9.673], [4.586, 2.638, 9.764], [3.071, 0.035, 9.764], [1.576, 2.646, 9.764], [4.644, 0.882, 10.403], [1.52, 0.862, 10.405], [3.067, 3.577, 10.405], [6.154, 3.549, 10.456], [4.514, 4.334, 12.018], [7.654, 4.58, 12.016], [6.301, 1.74, 12.019], [6.149, -0.003, 13.377], [6.152, 3.553, 14.307], [2.655, 3.589, 14.758], [1.707, 0.506, 14.763], [4.851, 1.226, 14.752], [4.094, 3.546, 17.424], [4.07, -0.013, 17.415], [7.154, 1.793, 17.418], [5.105, 1.781, 19.929], [8.175, 3.542, 19.93], [2.038, -0.003, 19.93], [4.057, 3.502, 22.511], [4.058, 0.05, 22.517], [7.209, 1.788, 22.522]]}, "structure_relaxed_in_r2scan": {"lattice_angstrom": [[6.153, 0.0, 0.0], [3.077, 5.329, 0.0], [-1.571, 0.087, 38.127]], "species": ["Si", "Sc", "Sc", "Sc", "C", "C", "Sc", "Sc", "Sc", "C", "Si", "Si", "Si", "C", "C", "C", "Si", "Si", "Si", "Si", "Si", "C", "C", "C", "C", "Si", "Si", "Si", "Si", "C", "C", "C", "C", "Si", "Si", "Si", "Si", "C", "C", "C", "C", "Si", "Si", "Si", "Si", "C", "C", "C", "C", "Si", "Si", "Si", "Si", "C", "C", "C", "C", "Si", "Si", "Si", "Si", "C", "C", "C", "C", "Si", "Si", "Si", "Si", "C", "C", "C", "C", "Sc", "Sc", "Sc", "C", "Si", "Sc", "Sc", "Sc", "Sc", "Sc", "Sc", "Sc", "Sc", "Sc", "Sc", "Sc", "Sc"], "cartesian_positions_angstrom": [[4.644, 1.698, -13.591], [3.37, 3.959, -12.901], [1.083, 1.722, -12.868], [6.444, 4.763, -12.924], [4.7, 5.228, -11.522], [7.733, 3.534, -11.476], [2.714, 1.679, -10.42], [8.94, 5.24, -10.294], [5.836, 3.685, -10.17], [3.101, 0.286, -8.583], [4.72, 1.328, -8.239], [1.351, 1.278, -8.215], [3.104, 3.733, -7.969], [6.123, 0.232, -7.412], [7.68, 2.933, -7.251], [4.667, 2.958, -7.247], [6.191, 4.191, -7.346], [-0.01, 0.064, -5.443], [1.565, 2.69, -5.356], [6.156, 5.256, -5.286], [4.605, 2.698, -5.352], [4.603, 0.904, -4.759], [6.159, 3.494, -4.646], [1.546, 0.896, -4.768], [3.08, 3.604, -4.74], [4.615, 0.888, -2.831], [6.153, 3.553, -2.831], [1.538, 0.888, -2.831], [3.077, 3.553, -2.831], [3.077, 1.776, -2.204], [4.615, 4.441, -2.204], [6.153, 1.776, -2.204], [7.692, 4.441, -2.204], [3.077, 1.776, -0.317], [4.615, 4.441, -0.317], [6.153, 1.776, -0.317], [7.692, 4.441, -0.317], [0.0, 0.0, 0.307], [1.538, 2.664, 0.307], [6.153, 5.329, 0.307], [4.615, 2.664, 0.307], [0.0, 0.0, 2.2], [1.538, 2.664, 2.2], [6.153, 5.329, 2.2], [4.615, 2.664, 2.2], [3.077, 1.776, 2.831], [4.615, 4.441, 2.831], [6.153, 1.776, 2.831], [7.692, 4.441, 2.831], [3.076, 1.776, 4.714], [4.616, 4.44, 4.721], [6.153, 1.777, 4.721], [7.69, 4.44, 4.721], [4.612, 0.89, 5.344], [6.153, 3.552, 5.356], [1.542, 0.889, 5.344], [3.076, 3.548, 5.344], [1.542, 0.889, 7.23], [4.611, 0.891, 7.23], [3.075, 3.547, 7.23], [6.153, 3.552, 7.25], [-0.001, -0.001, 7.815], [4.612, 2.665, 7.872], [6.155, 5.329, 7.871], [1.537, 2.661, 7.871], [6.153, -0.0, 9.688], [4.58, 2.641, 9.771], [3.074, 0.04, 9.77], [1.574, 2.645, 9.771], [4.645, 0.882, 10.404], [1.517, 0.863, 10.403], [3.065, 3.581, 10.404], [6.153, 3.552, 10.446], [4.527, 4.364, 12.02], [7.671, 4.556, 12.017], [6.266, 1.738, 12.024], [6.154, -0.003, 13.362], [6.15, 3.546, 14.382], [2.754, 3.59, 14.758], [1.673, 0.59, 14.763], [4.816, 1.15, 14.772], [4.106, 3.547, 17.422], [4.059, -0.036, 17.412], [7.146, 1.804, 17.408], [5.107, 1.773, 19.88], [8.174, 3.547, 19.886], [2.027, 0.001, 19.889], [4.063, 3.518, 22.434], [4.063, 0.028, 22.444], [7.179, 1.781, 22.457]]}}], "notes_on_the_results": {"notes": ["in its cell the two crystals have mixed, so the interface isn't abrupt: the barrier there is that of the mixed layer found, and not of the contact's own crystal and face, and the interface energy includes the heat of that reaction, as far as this thin cell and short search let it go", "the search could add or remove atoms at the chemical potentials given, as if from a reservoir, and the interface energy includes what that gained; had the two crystals been their only source, with pure elements left over, the same cells would give −0.81 J/m², or less if those elements reacted in turn"]}, "run_times": ["structure search with the learned potential PET-MAD, 2 runs (90 to 200 atoms): 421 to 1,141 s each on 16 vCPUs (AMD EPYC).", "r²SCAN relaxation in our DFT code (90 atoms): 99 s on 16 vCPUs (AMD EPYC).", "r²SCAN single point in our DFT code (90 atoms): 468 s on 16 vCPUs (Intel Xeon)."]}